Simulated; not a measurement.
{"material": "amorphous Zr₄₈Al₃₁Hf₂₁ oxide", "nominal_atomic_percent": {"Al": 10.9, "Hf": 7.38, "O": 64.85, "Zr": 16.87}, "how_its_cells_were_made": "The learned potential PET-MAD-S 1.6 cooled 6 melts of about 100 atoms (starting temperature 3300 to 4400 K) at 74 to 98 K/ps, with its pressure corrected to DFT's, to 45% of their starting temperature, and then to 300 K in a few ps. VASP, in r²SCAN+rVV10 without spin, then relaxed each glass's atoms and volume at 0 K. Springs kept the hot anions from pairing. So fast a quench leaves more disorder than a real glass has, and the composition may really crystallise or unmix.", "cells": 6, "density": {"method": "The volume that VASP's r²SCAN+rVV10 gave after the learned potential's quench.", "known_error": "It was 4% from the measured density (root mean square) in 45 oxide glasses and dense films.", "g_per_cm3": 5.75}, "thermal_conductivity": {"method": "Calculated by the harmonic theory of Allen and Feldman, in r²SCAN+rVV10 without spin, by our plane-wave PAW DFT code. That relaxed each cell's atoms again at its volume, to 0.003 eV/Å, and found its force constants by perturbation theory, at 500 eV and Γ. They were interpolated to 4×4×4 wavevectors, with the long-ranged forces of the Born charges. A mode's diffusivity sums its couplings to the others by the heat flux, and we gave that sum's delta function a Gaussian's standard deviation of 1.2 to 1.3 meV, which is four spacings of the lower half of the modes. The modes have Bose–Einstein statistics, and the structure is frozen at every temperature. Anharmonicity, the long free paths of sound waves, any electrons' heat and a film's interfaces are left out.", "known_error": "It usually reads low, and it failed its check on films. For about 55 bulk oxide glasses at room temperature, it gave a median 0.8 of the measured value, and 0.65 to 1.1 for eight in ten. About a quarter of those were measured as diffusivities, which we multiplied by our own heat capacities. For 19 oxide and nitride films the median was 0.8 too, but that range was 0.5 to 1.6, and it predicted the changes between one laboratory's films no better than assuming none. In–Zn and In–Ga–Zn oxides read 0.45 to 0.75, and no oxide of Hf or Zr could be checked. Other temperatures are nearly unchecked, and the cold values can be much lower still, as Si₃N₄'s was at 100 K.", "numerical_tests": "In tests on three to fourteen oxide cells each, other k-points, a higher cutoff or HSE06 moved the value at 300 K by under 2%. Twice the atoms moved Al₂O₃'s by 2%, and SiO₂'s by −1 ± 8%. VASP's force constants, with our own sum, agreed within 3% in two cells.", "cautions": ["Some of these results are doubtful; see the notes after them."], "at_300_k_w_per_m_k": 0.947, "its_standard_error_over_the_cells": 0.02, "by_cell_at_300_k_w_per_m_k": {"1": 0.894, "2": 0.965, "3": 0.914, "4": 0.996, "5": 0.948, "6": 0.965}, "thermal_diffusivity_at_300_k_mm2_per_s": 0.38, "by_temperature_w_per_m_k": {"100 K": 0.425, "150 K": 0.618, "200 K": 0.764, "250 K": 0.87, "300 K": 0.947, "400 K": 1.04, "500 K": 1.1, "600 K": 1.13}, "notes_on_the_results": {"cautions": ["In cell 3, some interpolated modes away from Γ are imaginary, and are left out."]}}, "minimum_thermal_conductivity": {"method": "Cahill and Pohl's formula, for comparison, with the speeds of sound from Voigt's averages of VASP's r²SCAN+rVV10 elastic constants. For those a learned potential proposed how the ions follow a strain.", "known_error": "For about 75 oxides and nitrides, the value at 300 K was a median 1.0 times the measured one, and 0.7 to 1.6 for eight in ten. Such cells' Young's moduli average about a fifth under the measured ones, so the speeds are probably a tenth low.", "longitudinal_and_transverse_speeds_km_per_s": [5.89, 3.09], "at_300_k_w_per_m_k": 1.1, "at_high_temperature_w_per_m_k": 1.3}, "thermodynamics": {"method": "Our harmonic sums over the same r²SCAN+rVV10 modes of our DFT code, at constant volume.", "known_error": "They weren't checked against measurements. They leave out anharmonicity, expansion, the glass transition and the configurational entropy.", "heat_capacity_j_per_g_k": {"100 K": 0.159, "150 K": 0.254, "200 K": 0.331, "250 K": 0.39, "300 K": 0.433, "400 K": 0.491, "500 K": 0.523, "600 K": 0.544}, "vibrational_entropy_at_300_k_j_per_k_and_mole_of_atoms": 17.6, "zero_point_energy_mev_per_atom": 74.3}, "vibrations": {"method": "Our sums over the same harmonic r²SCAN+rVV10 modes and Allen–Feldman diffusivities of our DFT code, with the cells pooled. A participation ratio is 1 where all atoms share a mode's energy equally.", "known_error": "They weren't checked against measurements. In four cells of various glasses, VASP's wavenumbers agreed within about 5 cm⁻¹ (root mean square). So small a cell describes the lowest band poorly, and overstates a localised mode's participation ratio.", "columns": ["per cent of the modes", "their mean diffusivity in mm²/s", "per cent of the conductivity at 300 K", "their mean participation ratio at Γ", "per cent of the infrared intensity at Γ, by the Born charges of every cell"], "by_wavenumber_per_cm": {"0 to 50": [1.1, 1.118, 4.6, 0.11, 0.1], "50 to 100": [5.1, 0.588, 10.8, 0.22, 0.7], "100 to 150": [7.8, 0.461, 12.6, 0.26, 1.2], "150 to 200": [7.9, 0.425, 11.5, 0.35, 3.1], "200 to 250": [8.1, 0.393, 10.4, 0.4, 4.7], "250 to 300": [8.3, 0.356, 9.3, 0.42, 8.5], "300 to 350": [7.5, 0.333, 7.4, 0.42, 9.4], "350 to 400": [7.6, 0.322, 6.8, 0.42, 11.1], "400 to 450": [7.5, 0.323, 6.3, 0.4, 14.1], "450 to 500": [7.2, 0.321, 5.6, 0.39, 10.4], "500 to 550": [6.6, 0.299, 4.3, 0.35, 8.7], "550 to 600": [5.4, 0.287, 3.1, 0.34, 7.5], "600 to 650": [4.0, 0.301, 2.2, 0.31, 4.9], "650 to 700": [3.9, 0.297, 1.9, 0.29, 5.0], "700 to 750": [3.7, 0.273, 1.4, 0.26, 2.6], "750 to 800": [3.4, 0.237, 1.0, 0.21, 2.8], "800 to 850": [2.5, 0.204, 0.6, 0.14, 2.3], "850 to 900": [1.7, 0.141, 0.2, 0.08, 1.9], "900 to 950": [0.5, 0.098, 0.0, 0.04, 0.6], "950 to 1000": [0.2, 0.04, 0.0, 0.02, 0.2]}}, "dielectric_response": {"method": "Perturbation theory in r²SCAN+rVV10 by our DFT code, on a shifted 2×2×2 mesh, with the ions' part from the harmonic modes at Γ. One soft mode can dominate that part in a cell, so these are medians over every cell.", "known_error": "These weren't themselves checked against measurements. In 356 oxide cells both constants were a median 2% above those of a method in VASP, whose static constant erred by about 25% against measured oxides. That one was 1.6 to 1.8 times too high for five of nine films with much La or Zr, and only 0.4 to 0.6 of the four highest measured constants, those of Nb₂O₅, SrTa₂O₆, LaLuO₃ and a bismuth borate.", "electronic_dielectric_constant": 4.08, "static_dielectric_constant": 18.1, "mean_born_charges_e": {"Al": 3.01, "Hf": 4.93, "O": -2.36, "Zr": 4.98}}, "run_times": ["r²SCAN+rVV10 relaxation, perturbation theory with a field and Allen–Feldman sums in our DFT code, 6 runs (97 to 102 atoms): 393 to 672 s each on 16 vCPUs (AMD EPYC)."]}